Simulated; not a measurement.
{"formula": "HfZr3Pd12", "space_group": "P4/mmm", "property": "orbital make-up of the electronic states", "method": {"name": "r²SCAN, with Löwdin's projections of the states", "program": "our DFT code", "known_error": "In our tests on 61 crystals, our DFT code and VASP agreed within 0.05 eV on a centre and 1 point on a share nine times in ten, but another choice of orbitals often changes a share by 10 to 60% of itself, and typically moves a centre by 0.1 eV, or by 0.3 for an early metal's d and 0.7 for a metal's p."}, "notes": ["Our DFT code projects the states on free atoms' orbitals, made orthogonal by Löwdin's method, and our own script averages over energy, so counts and shares are approximate.", "A shell's centre is the mean energy of the middle 80% of its filled states, over all its element's atoms, and its marks are the means around their 10% and 90% points. Its count includes its share of the bonds, so a formally empty shell has one too.", "Energies are from the Fermi level, and states are counted down to −12 eV, or −17 for Hf 5d and Zr 4d. A shell may have gaps between its marks, so its centre is a mean and needn't be a level. Weight in a distant band can pull a mark far out, and the centre too.", "Densities of states are of both spins, and are converged to about 5%, except beside narrow peaks and in dips. Those at the Fermi level are averaged over about 0.1 eV, so beside a steep edge they take in its tail.", "The rest of the states lies in shells that aren't named, such as most elements' outer s, or in no orbital, as between the atoms. Most metals' empty p shells aren't projected on, so their neighbours' counts and shares take in part of that weight.", "These states are calculated without spin–orbit coupling, which would split Hf 5d."], "structure": {"cell": {"a": 3.992, "c": 15.993}, "sites": [["Hf", "1a", 0, 0, 0], ["Zr", "1b", 0, 0, 0.5], ["Zr", "2g", 0, 0, 0.2496], ["Pd", "1c", 0.5, 0.5, 0], ["Pd", "1d", 0.5, 0.5, 0.5], ["Pd", "2h", 0.5, 0.5, 0.2492], ["Pd", "4i", 0, 0.5, 0.124], ["Pd", "4i", 0, 0.5, 0.3747]], "relaxed_in": "r²SCAN", "starting_structure": "a calculated one from the Alexandria database"}, "values": {"filled_shells": {"Hf 5d": {"electrons_per_atom": 2.7, "centre_eV": -4.33, "lower_mark_eV": -6.3, "upper_mark_eV": -1.8}, "Zr 4d": {"electrons_per_atom": 2.8, "centre_eV": -4.18, "lower_mark_eV": -6.2, "upper_mark_eV": -1.6}, "Pd 4d": {"electrons_per_atom": 9.2, "centre_eV": -4.32, "lower_mark_eV": -6.0, "upper_mark_eV": -2.5}}, "states_at_the_fermi_level_per_eV_per_atom": 0.25, "mean_states_per_eV_per_atom_in_ranges_from_the_fermi_level": {"−1.5 to 0 eV": 0.084, "−0.3 to 0 eV": 0.086, "0 to 0.3 eV": 0.97, "0 to 1.5 eV": 1.19}, "shares_at_the_fermi_level_percent": {"Zr 4d": 49, "Pd 4d": 15, "Hf 5d": 7, "the rest": 29}, "states_at_the_fermi_level_per_eV_per_atom_of_its_element": {"Hf 5d": 0.29, "Zr 4d": 0.66, "Pd 4d": 0.05}}, "ground_state": {"method": "r²SCAN", "program": "our DFT code", "energy_above_hull_meV_per_atom": 25, "magnetic_order": "none"}, "notes_on_the_results": {"notes": ["Within 1.5 eV of the Fermi level the density of states, per eV and atom and averaged over about 0.1 eV, is highest (2.34) at +0.40 eV. It stays above half of that from +0.18 to +0.93 eV. Within 1.5 eV of the Fermi level it is lowest (0.036) at −0.30 eV."]}, "run_times": {"this_property": ["Our DFT code, r²SCAN single point with density of states (16 atoms, 243 k-points, 1,445-point k-mesh for the density of states): 63 s on 16 vCPUs (Intel Xeon)."]}}